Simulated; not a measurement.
{"title": "S in place of Si, by its depth in H-covered Si(110)", "sort": "surface segregation", "process": "epitaxy on Si from the vapour, or its doping, pretreatment or contamination", "equation": "S (deep) + Si (shallow) → S (shallow) + Si (deep)", "surface": "H-covered Si(110): unreconstructed. Each dangling bond bears H.", "series": [{"series": "surface segregation, as the dopant changes (crystal: Si; face: (110); cover: H)", "what_changes": "the dopant", "here": "S"}, {"series": "surface segregation, as the face changes (dopant: S; crystal: Si; cover: H)", "what_changes": "the face", "here": "(110)"}, {"series": "surface segregation, as the crystal changes (dopant: S; face: (110); cover: H)", "what_changes": "the crystal", "here": "Si"}, {"series": "surface segregation, as the cover changes (dopant: S; crystal: Si; face: (110))", "what_changes": "the cover", "here": "H"}], "method": {"slab": "The slab has 9 atomic layers, and was built at the bulk's r²SCAN+rVV10 lattice constants. Its lowest layer is held, as is the underside's ending of H. The top's reconstruction and cover were chosen, and weren't tested against others. The dopant was relaxed from the lattice's sites, and from those with four neighbours in the lattice also with one bond stretched. No other form, such as an interstitial, was searched for. For this record DFT relaxed all but the 24 held atoms of the slab's 132 (Si₁₀₇H₂₄S), in a periodic cell of 11.53 by 10.87 Å at 90° (1.25 nm²) that is 30 Å high.", "dft": "Plane-wave PAW DFT in our DFT code, with a cutoff of 510 eV (around which the plane waves fade out), a 2×2 mesh of k-points shifted from Γ by 0.5 and 0.5 of a step, Gaussian smearing of 0.02 eV and a dipole correction. Each gas is one molecule in a box, at the same cutoff. Structures were converged on r²SCAN+rVV10's own forces, to 0.03 eV/Å unless a doubt says otherwise, by our optimiser, in which a learned potential only chooses the next point. Each energy is then a single point with a search for lower electronic states, magnetic ones included. The values in HSE06-D3(BJ), rev-vdW-DF2, RPBE and ωB97M-V are such single points on r²SCAN+rVV10's structures, and not those methods' own minima or saddles. RPBE has no dispersion term, so can put a state that dispersion binds, as it does a large adsorbed molecule, far too high.", "search": "Each slab was relaxed by DFT from the built lattice, with no search for rebuilt forms, so a lower form may exist."}, "known_errors": ["This sort of step missed our check against measurements. Against 6 measured segregation enthalpies on Si(001) and Ge(001), r²SCAN+rVV10 was off by 0.29 eV on average (53% of their mean size), and too low in 4. On the same structures the error was 0.30 eV (53%) in HSE06-D3(BJ), 0.26 eV (47%) in rev-vdW-DF2, 0.28 eV (51%) in RPBE. Of 9 differences over 0.3 eV between those cases, r²SCAN+rVV10 had the right sign in 8, and was off by 0.39 eV (72%) on average. The references are all one laboratory's, from growth that may not have reached equilibrium, and no compound was checked.", "On our structures, mostly of non-metals, VASP's single points repeated 133 of r²SCAN+rVV10's barriers to 0.008 eV on average (1% of their mean size), and 159 reaction energies to 0.012 eV (1%). A finer k-mesh moved such values by under 0.01 eV on average (under 1%), and by 0.17 eV at most.", "Segregation energies can depend more on the k-mesh than that average, where the dopant gives a carrier. A dopant can also give its carrier to the surface's own states, and its energy then needn't have levelled off by the deep reference's layer.", "Energies are electronic ones, extrapolated to no smearing, with no zero-point, thermal or entropy terms and no spin–orbit coupling. They hold for this slab and coverage, and the slab's size wasn't varied for this case."], "doubts": ["Some of these results are doubtful; see the notes after them."], "values": [{"quantity": "segregation energy to the top atomic layer", "definition": "The neutral slab's energy with the S atom there, less that with it in the sixth atomic layer, so it's negative where the shallower site is favoured. There is one S atom to 125 Å² of the face, so neither state is the dilute bulk's. In a covered site the S atom starts bonded to that site's H.", "eV": {"r²SCAN+rVV10": -0.44, "HSE06-D3(BJ)": -0.7, "rev-vdW-DF2": -0.36, "RPBE": -0.5}, "agreement": "The slab's 3 methods with dispersion agree on the sign, and span 0.34 eV, or 77% of r²SCAN+rVV10's value. RPBE, without dispersion, has the same sign as r²SCAN+rVV10."}, {"quantity": "segregation energy to the second atomic layer", "definition": "As for the value before, at this site.", "eV": {"r²SCAN+rVV10": 0.12, "HSE06-D3(BJ)": 0.06, "rev-vdW-DF2": 0.14, "RPBE": 0.16}, "agreement": "The slab's 3 methods with dispersion agree on the sign, and span 0.08 eV, or 67% of r²SCAN+rVV10's value. RPBE, without dispersion, has the same sign as r²SCAN+rVV10."}, {"quantity": "segregation energy to the third atomic layer", "definition": "As for the value before, at this site.", "eV": {"r²SCAN+rVV10": 0.06, "HSE06-D3(BJ)": 0.05, "rev-vdW-DF2": 0.06, "RPBE": 0.07}, "agreement": "The slab's 3 methods with dispersion agree on the sign, and span 0.01 eV. RPBE, without dispersion, has the same sign as r²SCAN+rVV10."}, {"quantity": "segregation energy to the fourth atomic layer", "definition": "As for the value before, at this site.", "eV": {"r²SCAN+rVV10": 0.0, "HSE06-D3(BJ)": 0.0, "rev-vdW-DF2": 0.0, "RPBE": 0.0}, "agreement": "The slab's 3 methods with dispersion span 0.00 eV."}, {"quantity": "segregation energy to the top atomic layer, with that site's H gone to the gas as ½ H₂", "definition": "The energy of the slab with a bare S atom in its top layer and of half a H₂ molecule, less that of the wholly covered slab with the S atom in the sixth atomic layer.", "eV": {"r²SCAN+rVV10": -1.24, "HSE06-D3(BJ)": -1.34, "rev-vdW-DF2": -1.08, "RPBE": -1.24}, "agreement": "The slab's 3 methods with dispersion agree on the sign, and span 0.26 eV, or 21% of r²SCAN+rVV10's value. RPBE, without dispersion, has the same sign as r²SCAN+rVV10."}], "notes": ["HSE06-D3(BJ)'s values are less sure, since the program warned of the state “S in the top atomic layer, without that site's H” (gap may close)."], "states": {"about": "All of these are r²SCAN+rVV10's, unless a key names another method. An atom's number is its place in the cell, and a bonded neighbour is any atom within about 1.3 times the sum of the covalent radii, which at a saddle can be a mere contact. Bader's charges are left out where their basins were doubtful, and on a slab with covalent bonds between like atoms, where their signs can mislead. Löwdin's are on another scale, and are too positive by the electrons that their orbitals miss, as their mean shows. Atoms' moments are Hirshfeld's. A slab's gap and edges are those of the whole thin slab at its k-points, surface states and underside included, so they aren't the material's own. Those points omit Γ, so they can overstate even the slab's gap, and serve only to compare states. Where a molecule has no bound empty level, its LUMO is a state of its box. The dipole is the whole cell's, and is positive where its positive end is on top.", "each": [{"state": "S in the top atomic layer", "formula": "Si₁₀₇H₂₄S", "forms_relaxed_by_dft": 1, "bonded_neighbours_Å": {"S5": "H131 1.38, Si3 2.30, Si2 2.30"}, "loewdin_charges_e": {"S5": 0.04, "mean of all atoms": 0.04}, "gap_eV": {"r²SCAN+rVV10": 1.3, "HSE06-D3(BJ)": 1.72}, "band_edges_from_the_vacuum_eV": {"r²SCAN+rVV10": {"highest_filled": -4.57, "lowest_empty": -3.27}, "HSE06-D3(BJ)": {"highest_filled": -4.75, "lowest_empty": -3.04}}, "dipole_e_Å": 0.26, "positions_Å": "Si2 3.79 1.20 22.58; Si3 7.75 1.20 22.59; S5 5.77 2.06 23.39; H131 5.77 1.17 24.45"}, {"state": "S in the second atomic layer", "formula": "Si₁₀₇H₂₄S", "forms_relaxed_by_dft": 2, "bonded_neighbours_Å": {"S17": "Si5 2.26, Si29 2.43, Si20 2.52, Si21 2.53"}, "loewdin_charges_e": {"S17": -0.1, "mean of all atoms": 0.04}, "gap_eV": {"r²SCAN+rVV10": 0.4, "HSE06-D3(BJ)": 0.56}, "band_edges_from_the_vacuum_eV": {"r²SCAN+rVV10": {"highest_filled": -3.81, "lowest_empty": -3.41}, "HSE06-D3(BJ)": {"highest_filled": -3.8, "lowest_empty": -3.23}}, "dipole_e_Å": 0.14, "positions_Å": "Si5 5.76 2.84 22.34; S17 5.76 4.11 20.48; Si20 3.70 5.53 20.68; Si21 7.84 5.54 20.69; Si29 5.76 2.58 18.60"}, {"state": "S in the third atomic layer", "formula": "Si₁₀₇H₂₄S", "forms_relaxed_by_dft": 2, "bonded_neighbours_Å": {"S29": "Si17 2.38, Si27 2.48, Si26 2.48, Si41 2.50"}, "loewdin_charges_e": {"S29": -0.11, "mean of all atoms": 0.04}, "gap_eV": {"r²SCAN+rVV10": 0.44, "HSE06-D3(BJ)": 0.59}, "band_edges_from_the_vacuum_eV": {"r²SCAN+rVV10": {"highest_filled": -3.92, "lowest_empty": -3.48}, "HSE06-D3(BJ)": {"highest_filled": -3.89, "lowest_empty": -3.3}}, "dipole_e_Å": 0.09, "positions_Å": "Si17 5.77 4.11 20.67; Si26 3.74 1.28 18.75; Si27 7.79 1.29 18.75; S29 5.77 2.72 18.74; Si41 5.77 4.18 16.71"}, {"state": "S in the fourth atomic layer", "formula": "Si₁₀₇H₂₄S", "forms_relaxed_by_dft": 2, "bonded_neighbours_Å": {"S41": "Si29 2.44, Si53 2.46, Si44 2.47, Si45 2.48"}, "loewdin_charges_e": {"S41": -0.11, "mean of all atoms": 0.04}, "gap_eV": {"r²SCAN+rVV10": 0.44, "HSE06-D3(BJ)": 0.59}, "band_edges_from_the_vacuum_eV": {"r²SCAN+rVV10": {"highest_filled": -3.99, "lowest_empty": -3.55}, "HSE06-D3(BJ)": {"highest_filled": -3.95, "lowest_empty": -3.36}}, "dipole_e_Å": 0.03, "positions_Å": "Si29 5.76 2.65 18.80; S41 5.76 4.06 16.82; Si44 3.75 5.49 16.81; Si45 7.78 5.50 16.81; Si53 5.76 2.64 14.81"}, {"state": "S in the sixth atomic layer", "formula": "Si₁₀₇H₂₄S", "forms_relaxed_by_dft": 2, "bonded_neighbours_Å": {"S65": "Si77 2.45, Si53 2.46, Si68 2.46, Si69 2.47"}, "loewdin_charges_e": {"S65": -0.11, "mean of all atoms": 0.04}, "gap_eV": {"r²SCAN+rVV10": 0.44, "HSE06-D3(BJ)": 0.59}, "band_edges_from_the_vacuum_eV": {"r²SCAN+rVV10": {"highest_filled": -4.03, "lowest_empty": -3.6}, "HSE06-D3(BJ)": {"highest_filled": -3.99, "lowest_empty": -3.4}}, "dipole_e_Å": -0.03, "positions_Å": "Si53 5.76 2.65 14.97; S65 5.76 4.07 12.96; Si68 3.76 5.50 12.97; Si69 7.78 5.50 12.97; Si77 5.76 2.65 10.97"}, {"state": "S in the top atomic layer, without that site's H", "formula": "Si₁₀₇H₂₃S", "forms_relaxed_by_dft": 1, "bonded_neighbours_Å": {"S5": "Si17 2.27, Si2 2.31, Si3 2.31"}, "loewdin_charges_e": {"S5": -0.16, "mean of all atoms": 0.04}, "moments_muB": {"cell": 1.0}, "gap_eV": {"r²SCAN+rVV10": 0.12, "HSE06-D3(BJ)": 0.2}, "band_edges_from_the_vacuum_eV": {"r²SCAN+rVV10": {"highest_filled": -3.51, "lowest_empty": -3.39}, "HSE06-D3(BJ)": {"highest_filled": -3.42, "lowest_empty": -3.22}}, "dipole_e_Å": 0.17, "positions_Å": "Si2 3.88 1.45 22.46; Si3 7.65 1.45 22.46; S5 5.77 2.80 22.42; Si17 5.77 4.11 20.56"}, {"state": "H₂ in the gas", "formula": "H₂", "bonded_neighbours_Å": {"H1": "H2 0.74"}, "loewdin_charges_e": {"H1": 0.04, "mean of all atoms": 0.04}, "homo_lumo_gap_eV": {"r²SCAN+rVV10": 10.91, "HSE06-D3(BJ)": 11.48}}]}, "notes_on_the_results": {"doubts": ["As DFT relaxed the state “S in the top atomic layer”, S5–Si17 parted.", "The slab is bonded otherwise in the state “S in the top atomic layer” than in “S in the sixth atomic layer” (S5–Si17 parted), so the energy between them includes that rebuilding."]}, "run_times": ["r²SCAN+rVV10 relaxation in our DFT code, with the learned potential PET-MAD choosing the steps, 10 runs (131 to 132 atoms): 51 to 279 s each on 16 vCPUs (AMD EPYC, Intel Xeon).", "r²SCAN+rVV10 single point in our DFT code, with a search for lower electronic states, 10 runs (131 to 132 atoms): 93 to 551 s each on 16 vCPUs (AMD EPYC, Intel Xeon).", "r²SCAN+rVV10 relaxation of a molecule in our DFT code, with the learned potential PET-MAD choosing the steps (2 atoms): 15 s on 8 vCPUs (AMD EPYC).", "r²SCAN+rVV10 single point of a molecule in our DFT code, with a search for lower electronic states (2 atoms): 18 s on 8 vCPUs (AMD EPYC).", "rev-vdW-DF2 single point in our DFT code, with a search for lower electronic states, 6 runs (131 to 132 atoms): 49 to 326 s each on 16 vCPUs (AMD EPYC, Intel Xeon).", "RPBE single point in our DFT code, with a search for lower electronic states, 6 runs (131 to 132 atoms): 72 to 132 s each on 16 vCPUs (AMD EPYC, Intel Xeon).", "HSE06-D3(BJ) single point in our DFT code, with a search for lower electronic states, 6 runs (131 to 132 atoms): 19 to 20 s each on one H100.", "ωB97M-V single point in our DFT code, with a search for lower electronic states (132 atoms): 51 s on one H100.", "rev-vdW-DF2 single point of a molecule in our DFT code, with a search for lower electronic states (2 atoms): 9 s on 8 vCPUs (AMD EPYC).", "RPBE single point of a molecule in our DFT code, with a search for lower electronic states (2 atoms): 6 s on 8 vCPUs (AMD EPYC).", "HSE06-D3(BJ) single point of a molecule in our DFT code, with a search for lower electronic states (2 atoms): 9 s on 8 vCPUs (AMD EPYC).", "ωB97M-V single point of a molecule in our DFT code, with a search for lower electronic states (2 atoms): 22 s on 8 vCPUs (AMD EPYC)."]}